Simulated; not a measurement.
{"formula": "PuIr2Si2", "space_group": "P4/nmm", "property": "relaxed structure and formation energy", "method": {"name": "r²SCAN", "program": "dft", "known_error": "On compounds of Pa to Cm in our tests, with or without rVV10, it missed over 50 measured formation enthalpies by 0.07 to 0.08 eV per atom and 147 volumes by 2.2% on average."}, "notes": ["A learned potential took the relaxation's first steps, and DFT finished it. No distortion of lower symmetry was looked for, except any that an order of spins or orbitals brings, so the crystal may be unstable against one.", "The values with spin–orbit coupling rest on a further run, with no atom moved and the spins started along c. All the others leave it out. With Pa to Cm we haven't tested the coupling's effect on the formation energy, which can differ much between functionals.", "The hull is built from a list of measured and predicted phases of these elements, in the same method. Most of those were relaxed by a learned potential and then loosely by DFT, which in a few left the potential's cell as it was.", "In our tests the cohesive energies of 22 transition metals missed by 0.4 eV per atom on average, and a compound carries its elements' errors in proportion.", "In our tests the cohesive energies of Th to Cm missed by up to 1 eV per atom.", "The density takes Pu's mass number as 244.", "The states at the Fermi level are averaged over about 0.1 eV.", "A label such as Ir1 counts that element's sites, in the structure's order.", "A real form can lie above another if it is made at high pressure or temperature. DFT can also misrank two forms, as r²SCAN puts rutile above anatase, and hcp Co above bcc.", "A partly filled 5f shell has several states in r²SCAN, and a calculation can end in one that is up to 0.1 eV per atom above the lowest, with another gap and another ranking of the magnetic orders. In our tests, r²SCAN's volumes for metals with moments on plutonium ran from 6% too small to 10% too large.", "The moments on plutonium are the spins alone, without the orbital moment, which opposes the spin and is usually as large or larger. The real moments on plutonium, and their order, may be quite different, and in many such metals they vanish. With five 5f electrons plutonium's real moment is about 1 μB at most, and with six it is zero, so a larger spin here doesn't mean a larger real moment.", "Plutonium has no stable isotope, so this crystal is radioactive.", "DFT can miss strong correlation in the 5f bands of plutonium, so the real states at the Fermi level may be quite different.", "r²SCAN can give a metal moments that are too large, or that the real one lacks, and can choose the wrong order."], "caution": "Some of these results are doubtful; see the notes after them.", "structure": {"origin_choice": 2, "cell": {"a": 4.139, "c": 9.815}, "sites": [["Pu", "2c", 0.25, 0.25, 0.2558], ["Ir", "2a", 0.75, 0.25, 0], ["Ir", "2c", 0.25, 0.25, 0.627], ["Si", "2b", 0.75, 0.25, 0.5], ["Si", "2c", 0.25, 0.25, 0.8701]], "relaxed_in": "r²SCAN", "before_relaxation": {"source": "a calculated one from the Materials Project", "space_group": "P4/nmm", "origin_choice": 2, "cell": {"a": 4.134, "c": 9.846}, "sites": [["Pu", "2c", 0.25, 0.25, 0.2541], ["Ir", "2a", 0.75, 0.25, 0], ["Ir", "2c", 0.25, 0.25, 0.6276], ["Si", "2b", 0.75, 0.25, 0.5], ["Si", "2c", 0.25, 0.25, 0.8697]]}}, "values": {"formation_energy_eV_per_atom": -1.015, "energy_above_hull_meV_per_atom": 34, "cohesive_energy_eV_per_atom": 6.38, "band_gap_eV": 0.0, "states_at_fermi_level_per_eV_per_atom": 0.78, "unenhanced_sommerfeld_coefficient_mJ_per_K2_per_mol_of_atoms": 1.85, "density_g_per_cm3": 13.52, "volume_Å3_per_atom": 16.81, "magnetic_order": "antiferromagnetic", "kind_of_order_is_decided_in_this_method": true, "net_moment_μB_per_formula_unit": 0.0, "formation_energy_with_spin_orbit_eV_per_atom": -1.014, "band_gap_with_spin_orbit_eV": 0.0, "states_at_fermi_level_with_spin_orbit_per_eV_per_atom": 0.85, "dimensions_of_bonding": 3, "is_polar": false, "nearest_neighbours_Å": {"Ir–Si": 2.39, "Pu–Ir": 3.14}, "neighbours": {"Pu": "8 Ir (4 at 3.14 and 4 at 3.25 Å) and 8 Si (4 at 3.17 and 4 at 3.18 Å) [1 more Si at 3.79 Å]", "Ir1": "4 Si at 2.43 Å, 4 Ir at 2.93 Å and 4 Pu at 3.25 Å", "Ir2": "5 Si (1 at 2.39 and 4 at 2.42 Å) and 4 Pu at 3.14 Å", "Si1": "4 Ir at 2.42 Å, 4 Si at 2.93 Å and 4 Pu at 3.17 Å", "Si2": "5 Ir (1 at 2.39 and 4 at 2.43 Å) and 4 Pu at 3.18 Å [1 more Pu at 3.79 Å]"}, "lowest_mixture_of_other_formulas": [{"formula": "Pu2Ir3Si5", "space_group": "Ibam", "share_of_atoms": 0.5, "formation_energy_eV_per_atom": -0.941, "structure_is_by_analogy": true}, {"formula": "PuIr3Si2", "space_group": "Imma", "share_of_atoms": 0.3, "formation_energy_eV_per_atom": -0.935, "structure_is_by_analogy": true}, {"formula": "PuIr2Si", "space_group": "I4_1/amd", "share_of_atoms": 0.2, "formation_energy_eV_per_atom": -0.977, "structure_is_by_analogy": true}], "energy_above_that_mixture_meV_per_atom": -68}, "notes_on_the_results": {"notes": ["The formation energy is relative to distorted δ-Pu (not its usual form, antiferromagnetic in r²SCAN, unlike the real metal), fcc Ir and diamond Si.", "The crystal lies 34 meV per atom above another structure of this formula, one built by analogy with a form of UIr₂Si₂, in space group I4/mmm. That structure has a formation energy of −1.048 eV per atom and 16.7 Å³ per atom, and is listed with 5 atoms in its primitive cell. On its own mesh of k-points, that structure's gap is zero in r²SCAN.", "The relaxed crystal is itself among the listed phases, one from the Materials Project, and the Materials Project or the COD lists a sample in its space group.", "In its magnetic order, a distortion strains the crystal by up to 0.3% and shifts atoms by up to 0.02 Å, which is averaged out in the structure that is given."]}, "run_times": {"relaxation_and_ground_state": ["r²SCAN single point, 3 runs (10 atoms, spin-polarised): from 16 s (64 k-points) to 41 s (256 k-points, light settings) on 4 vCPUs (AMD EPYC), summing to 86 s.", "r²SCAN single point, 10 runs (spin-polarised): from 16 s (10 atoms, 576 k-points) to 5.2 min (20 atoms, 128 k-points, light settings) on 16 vCPUs (AMD EPYC), summing to 11 min.", "r²SCAN relaxation, 5 runs (spin-polarised): from 47 s (10 atoms, 256 k-points, 6 steps) to 4.6 min (20 atoms, 252 k-points, 4 steps) on 16 vCPUs (AMD EPYC), summing to 15 min.", "r²SCAN single point with band energies (20 atoms, 252 k-points, bands at 195 k-points, spin-polarised): 2.0 min on 16 vCPUs (AMD EPYC).", "r²SCAN single point with density of states (20 atoms, 72 k-points, 576-point k-mesh for the density of states, spin-polarised): 47 s on 16 vCPUs (AMD EPYC).", "r²SCAN+SOC single point with density of states (20 atoms, 72 k-points, 576-point k-mesh for the density of states): 19 min on 16 vCPUs (AMD EPYC).", "Together these used 13 vCPU-hours."]}}